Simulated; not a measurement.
{"formula": "NbFe4Al", "space_group": "F-43m", "property": "magnetocrystalline anisotropy and orbital moments", "method": {"name": "r²SCAN with spin–orbit coupling, by second variation with a local stand-in for r²SCAN's exchange–correlation kernel in the spins' response", "program": "dft", "known_error": "We haven't tested its orbital moments against measurements."}, "notes": ["Orbital moments are means over a site's atoms, within atomic spheres, in second variation, and positive where parallel to the atom's spin.", "The finest k-mesh has 512 points, with 55 empty bands and a smearing of 0.1 eV.", "The remaining notes are on the crystal's structure and ground state.", "r²SCAN puts the magnetic metals Cr, Fe and Co too low in energy beside many of their compounds, so one that has been made can seem unstable, most of all where that element is among its competing phases.", "r²SCAN can give a metal moments that are too large, or that the real one lacks, and can choose the wrong order."], "values": {"anisotropy_constant_MJ_per_m3": null, "spin_magnetisation_T": 1.15, "orbital_moments_μB": {"spins along a": {"Nb": -0.021, "Fe": 0.04}}}, "structure": {"cell": {"a": 6.792}, "sites": [["Nb", "4a", 0, 0, 0], ["Fe", "16e", 0.6244, 0.6244, 0.6244], ["Al", "4c", 0.25, 0.25, 0.25]], "relaxed_in": "r²SCAN", "starting_structure": "a calculated one from the Alexandria database"}, "ground_state": {"method": "r²SCAN", "program": "dft", "energy_above_hull_meV_per_atom": 35, "magnetic_order": "ferrimagnetic"}, "notes_on_the_results": {"notes": ["Spin–orbit coupling is added to the collinear state by second variation. In r²SCAN the spin moments within atomic spheres are Nb −0.91, Fe 2.37, Al −0.11 μB.", "The crystal and its order are cubic, so to second order in the coupling no direction is favoured. The fourth-order constant that is left isn't calculated. In a metal it is usually some hundredths of a MJ/m³, but can be much more where an atom has a large orbital moment."]}, "run_times": {"this_property": ["r²SCAN single point with force-theorem magnetic anisotropy (6 atoms, 8×8×8 k-mesh, spin-polarised): 45 s on 4 vCPUs (AMD EPYC)."]}}